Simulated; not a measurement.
{"formula": "Sc2Zr", "space_group": "C2/m", "property": "magnetic moments under pressure", "method": {"name": "r²SCAN, from cells of slightly less and more volume with the shape and atoms relaxed, at 0 K", "program": "dft", "known_error": "In our tests of r²SCAN on three strongly magnetic metals, the net moment's fall with pressure was within 12% of the measured one in two of them, but three times too small in YFe₂, and in 29 crystals whose d ln m/d ln V was 1 or more, another meta-GGA found no magnetic order in half, and typically differed by a factor of two in the rest."}, "caution": "The crystal's structure or ground state is in some doubt; see the notes after the results.", "structure": {"cell": {"a": 11.899, "b": 3.29, "c": 7.644, "beta": 103.48}, "sites": [["Sc", "4i", 0.134, 0, 0.0297], ["Sc", "4i", 0.1922, 0, 0.6378], ["Zr", "4i", 0.4783, 0, 0.6921]], "relaxed_in": "r²SCAN", "starting_structure": "a calculated one from the Materials Project"}, "values": {"log_moment_slope_with_log_volume": 0.1, "hydrostatic_bulk_modulus_GPa": 67.7}, "ground_state": {"method": "r²SCAN", "program": "dft", "energy_above_hull_meV_per_atom": 5, "magnetic_order": "ferromagnetic", "kind_of_order_is_decided_in_this_method": false}, "notes_on_the_results": {"notes": ["With 2% less and more volume (steps of 0.02 in ln V), and the shape and atoms relaxed, in the same magnetic order, the pressure changes by +1.40 and −1.31 GPa, which is a bulk modulus of 67.7 GPa. Each 1% of volume changes a by 0.37%, b by 0.32% and c by 0.32%, and the angles too.", "The integral of the spin density's size, which is 0.26 μB per atom, changes by −0.19% when squeezed and by +0.22% when stretched, so d ln m/d ln V is 0.10. The net moment changes by +0.004 and −0.005 μB per formula unit.", "The remaining notes are on the crystal's structure and ground state.", "The magnetic order is undecided, since the lowest states are too close to rank with confidence. DFT often gives a metal weak moments that the real one lacks, so this one's may not be real."]}, "run_times": {"this_property": ["r²SCAN relaxation in a fixed cell, 7 runs (6 atoms, 750 k-points, spin-polarised): from 28 s (2 steps) to 1.9 min (4 steps) on 16 vCPUs, summing to 5.4 min."]}}